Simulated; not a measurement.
{"formula": "ZnNiSnF6", "space_group": "P312", "property": "orbital make-up of the electronic states", "method": {"name": "r²SCAN+U (U = 2.4 eV on Ni), with Löwdin's projections of the states", "program": "our DFT code", "known_error": "In our tests on eleven compounds of Cr to Ni, VASP's U, which acts on other orbitals than our DFT code's, gave the d states 1 to 9 points more of the valence edge, in one made the lowest empty state another band's, and moved the d states' centre up by up to 0.4 eV and the anion's p down by up to 0.6 in the five where those were compared, while another choice of orbitals often changes a share by 10 to 60% of itself."}, "notes": ["Our DFT code projects the states on free atoms' orbitals, made orthogonal by Löwdin's method, and our own script averages over energy, so counts and shares are approximate.", "A shell's centre is the mean energy of the middle 80% of its filled states, over all its element's atoms, and its marks are the means around their 10% and 90% points. Its count includes its share of the bonds, so a formally empty shell has one too.", "What a shell has below the lowest energy that is counted, as in the 2s bands of N, O and F, is left out, so its count can be short.", "In our tests against measurement (in arXiv:1505.05245 and arXiv:2007.11150), r²SCAN put the d states of Zn and Cd 1.6 to 3.2 eV too high.", "Energies are from the valence-band top, and states are counted down to −12 eV, or −17 for Zn 3d and Sn 5s. A shell may have gaps between its marks, so its centre is a mean and needn't be a level. Weight in a distant band can pull a mark far out, and the centre too.", "The U lowers the filled states of the shell that it acts on and raises the empty ones, so these figures depend on its size.", "The shares of the highest filled and the lowest empty state are means over any states that are degenerate with them. Those within 0.3 eV can differ, since a flatter band nearby can outweigh that state.", "The rest of the states lies in shells that aren't named, such as most elements' outer s, or in no orbital, as between the atoms. Most metals' empty p shells aren't projected on, so their neighbours' counts and shares take in part of that weight.", "These states are calculated without spin–orbit coupling, which would split Sn 5p.", "The remaining notes are on the crystal's structure and ground state.", "In our tests on five chlorides and bromides, the gap in r²SCAN with a U was up to 1.5 eV too narrow. We have tested no fluoride, whose gap may be several eV too narrow.", "r²SCAN+U can choose the wrong magnetic order, or give one to a crystal that really has none."], "values": {"filled_shells": {"Zn 3d": {"electrons_per_atom": 10.0, "centre_eV": -4.49, "lower_mark_eV": -6.1, "upper_mark_eV": -2.4}, "Ni 3d": {"electrons_per_atom": 8.1, "centre_eV": -2.88, "lower_mark_eV": -6.0, "upper_mark_eV": -1.6}, "Sn 5s": {"electrons_per_atom": 1.9, "centre_eV": -3.18, "lower_mark_eV": -7.2, "upper_mark_eV": -0.2}, "Sn 5p": {"electrons_per_atom": 0.6, "centre_eV": -4.83, "lower_mark_eV": -6.3, "upper_mark_eV": -2.4}, "F 2p": {"electrons_per_atom": 5.7, "centre_eV": -4.34, "lower_mark_eV": -6.2, "upper_mark_eV": -2.3}}, "shares_within_0.3_eV_of_the_valence_band_top_percent": {"Sn 5s": 45, "F 2p": 44, "Ni 3d": 5, "Zn 3d": 2, "the rest": 2}, "shares_within_0.3_eV_of_the_conduction_band_bottom_percent": {"Ni 3d": 78, "Sn 5p": 10, "F 2p": 7, "the rest": 4}, "shares_of_the_highest_filled_state_percent": {"F 2p": 46, "Sn 5s": 46, "Ni 3d": 4, "Zn 3d": 3, "the rest": 1}, "shares_of_the_lowest_empty_state_percent": {"Ni 3d": 71, "Sn 5p": 18, "F 2p": 4, "the rest": 7}}, "structure": {"cell": {"a": 5.299, "c": 5.13}, "sites": [["Zn", "1a", 0, 0, 0], ["Ni", "1c", "1/3", "2/3", 0], ["Sn", "1f", "2/3", "1/3", 0.5], ["F", "6l", 0.0306, 0.3365, 0.7852]], "relaxed_in": "r²SCAN+U (U = 2.4 eV on Ni)", "starting_structure": "a calculated one from the Alexandria database"}, "ground_state": {"method": "r²SCAN+U", "program": "our DFT code", "energy_above_hull_meV_per_atom": 49, "magnetic_order": "antiferromagnetic"}, "run_times": {"this_property": ["Our DFT code, r²SCAN+U single point with density of states (18 atoms, 96 k-points, 768-point k-mesh for the density of states, spin-polarised): 68 s on 16 vCPUs (AMD EPYC)."]}}